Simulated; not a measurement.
{"formula": "C10H8MnO6", "space_group": "C2/c", "property": "magnetic ground state among collinear orders", "method": {"name": "r²SCAN+rVV10", "program": "dft", "known_error": "On insulators without a U in our tests, it told rightly whether a magnet has a net moment or is an antiferromagnet in 124 of 135, missed measured ordered moments by 0.4 μB on average, and gave an order to 9 of 22 that really have none. Its competing phases and elements may have used one too. Put on one zero, their energies agreed within 0.13 meV per atom in nine of ten, but about one magnetic run in fifty ended in another state."}, "notes": ["The moments are spins alone, and a site's is that within a sphere whose radius is about 0.4 of its atom's shortest bond.", "Without a U, the gap in r²SCAN+rVV10 of a compound with moments on an open d shell can be several times too narrow."], "caution": "Some of these results are doubtful; see the notes after them.", "structure": {"cell": {"a": 16.601, "b": 8.506, "c": 7.215, "beta": 98.23}, "sites": [["Mn", "4e", 0, 0.0892, 0.25], ["H", "8f", 0.0469, 0.3945, 0.0245], ["H", "8f", 0.1336, 0.5066, 0.1258], ["H", "8f", 0.1465, 0.3256, 0.006], ["H", "8f", 0.2453, 0.1019, 0.7907], ["C", "8f", 0.1011, 0.1282, 0.6085], ["C", "8f", 0.1092, 0.3889, 0.0947], ["C", "8f", 0.1759, 0.1952, 0.5478], ["C", "8f", 0.1767, 0.2787, 0.3794], ["C", "8f", 0.2492, 0.168, 0.6644], ["O", "8f", 0.0313, 0.1619, 0.5206], ["O", "8f", 0.1051, 0.3041, 0.2648], ["O", "8f", 0.1093, 0.0363, 0.747]], "relaxed_in": "r²SCAN+rVV10", "starting_structure": "a measured one from the Crystallography Open Database"}, "values": {"magnetic_order": "antiferromagnetic", "kind_of_order_is_decided_in_this_method": true, "net_moment_μB_per_formula_unit": 0.0, "site_moments_μB": {"Mn": [4.06, -4.06]}, "list_of_orders": [{"order": "the ground state's order (spins opposed in all of the Mn–Mn pairs at 3.91 Å, all at 7.86 Å and all at 8.99 Å)", "energy_meV_per_magnetic_atom": -9.2}, {"order": "spins opposed in all of the Mn–Mn pairs at 3.91 Å, none at 7.86 Å and half at 8.99 Å", "energy_meV_per_magnetic_atom": -9.0}, {"order": "spins opposed in all of the Mn–Mn pairs at 3.91 Å, all at 7.86 Å and none at 8.99 Å", "energy_meV_per_magnetic_atom": -8.9}, {"order": "spins opposed in half of the Mn–Mn pairs at 3.91 Å, half at 7.86 Å and all at 8.99 Å", "energy_meV_per_magnetic_atom": -5.2}, {"order": "parallel spins", "energy_meV_per_magnetic_atom": 0}]}, "ground_state": {"method": "r²SCAN+rVV10", "program": "dft", "energy_above_hull_meV_per_atom": 239}, "notes_on_the_results": {"notes": ["By their coarse meshes of k-points, the list's energies can be several meV off.", "Spins are opposed in all of the Mn–Mn pairs at 3.91 Å. The spins form alternating (001) layers, 3.6 Å apart.", "This is the lowest state found from nine collinear starts. The list's distances and energies, per Mn, are from rougher runs with fewer k-points, on the structure relaxed from parallel spins. With the full k-points, and relaxed only where that promised a gain, this state lies 9.1 meV per Mn below parallel spins. Relaxing this order promised next to no gain, so its structure is the one to which the parallel start relaxed. The list leaves out further states, from −5.0 up."]}}